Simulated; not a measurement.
{"capacitor": "A film of polar (Pca2₁) HfO₂ (001), 8 cation planes thick, at the polar bulk's lattice, between N-ended ZrN(111) electrodes", "model": "It's a periodic stack at 0 K, which starts as one domain with abrupt, coherent interfaces, though the search may move their outermost anions. One slab of the electrode joins the film's top to the next image's bottom, which shorts the capacitor. The cell's area is 52.3 Å², each plane has 4 of the film's cations, and the electrodes are strained onto it. Unless a change is named, the film starts stoichiometric, with each face ending in half of a plane of O, one for each outermost cation. Polarisation is counted from the cubic fluorite's, with every O kept between its two planes of cations.", "method": "Plane-wave PAW DFT in VASP 6.6.1 at 520 eV, with 3 irreducible k-points, Gaussian smearing of 0.15 eV and no spin. For each face the learned potential PET-MAD proposed structures, from a basin-hopping search of the registry and the outermost atoms' places, at one orientation of the electrode. Where it found several low ones, they were ranked by three DFT steps each, in a film of 6 cation planes whose middle was held as in the bulk. The whole stack's atoms and its third cell vector were then relaxed in r²SCAN+rVV10, with PET-MAD proposing the steps. Every other method is a single point on that structure. A barrier is the distance from the Fermi level to the film's band edge, extrapolated to its outermost cations along the straight line of the electrostatic potential at its middle's atoms, whose slope is the field. In a polar (001) fluorite that line is fitted with a tail from each face, which falls to 31% a plane, so its field is the one that the middle would have without the faces' distortions. r²SCAN+rVV10's edges are those of a crystal that repeats the film's middle, on a Γ-centred mesh and without spin–orbit coupling. Each other method's edges are those, moved by its difference from r²SCAN+rVV10 in the bulk. r²SCAN+rVV10, PBEsol, LDA and RPBE, whose gaps are too small, are each self-consistent in the whole stack, as is TASK, whose gap is wider. The values with HSE06's edges keep r²SCAN+rVV10's potential and Fermi level in the stack. The polarisation is the Berry phase of the crystal that repeats the middle, and the displacement field adds the electrons' response to the film's field, by PBEsol's optical permittivity. A layer's offset is null where it lacks a fifth or more of the bulk's anions. A contact is a pair within 1.2 times the sum of its covalent radii, and isn't a bond where anions lie between two metals.", "known_errors": "These ideal interfaces miss our marks against measured ones, which are rough, oxidised and full of defects. Our 52 barriers with HSE06's edges are a mean of 0.6 eV (28%) off, counting three that we couldn't calculate as wholly wrong, and their changes between electrodes 0.47 eV (94%), with 71% of signs right. In GaN the Fermi level always came out too near the valence band, by up to 1.2 eV. In our own tests, HSE06 in the whole stack differed from its edges alone by a mean of 0.15 eV, and by up to 0.7 (25%). An electrode twice as thick moved two stacks' barriers by up to 0.07 eV (3%), and Quantum ESPRESSO matched VASP's PBEsol barriers to a mean of 0.01 eV (under 1%). The barriers' changes on switching also miss our mark. Eight are a mean of 0.7 eV (130%) from measured ones, which is worse than guessing no change. SrRuO₃'s screening length on BaTiO₃ is 2.1 and 3.4 times two measured ones. An electrode twice as thick moved two stacks' changes by 0.05 eV (14 and 10%). Faces of nearly the same energy can have very different barriers, and the search can miss a lower one. Between HfO₂, Hf₀.₅Zr₀.₅O₂ and ZrO₂ on one electrode, beyond the usual shift between those films, 30% of the barriers differed by over 0.25 eV (14% of their mean), and the worst by 2.5 eV, which can reverse the change on switching. So such a difference may come from the face that was found, and not from the film or electrode.", "numerical_checks": "The relaxation took 5 DFT points, and left a largest force of 0.030 eV/Å. With the faces' tails fitted, r²SCAN+rVV10's voltage across the film, as the top's barrier less the bottom's, is 1.52 V, where a plain line gives 1.21. A single point with spin ended with no moment over 0.05 µB. A finer k-mesh moves PBEsol's barriers by up to 0.013 eV (0.3% of its gap), and the voltage across the film from 1.433 to 1.449 V (by 1%).", "doubts": ["The electrode is strained by up to 6.9%."], "the_film's_bulk": {"lattice": "stress-free", "atoms_in_its_cell": 12, "that_cell's_r²SCAN+rVV10_edges_A": [5.221, 5.012, 5.035], "angles_deg": [90.0, 90.0, 90.0], "gaps_eV": {"r²SCAN+rVV10": 4.95, "PBEsol": 4.36, "LDA": 4.28, "RPBE": 4.54, "TASK": 5.82, "HSE06": 6.12}, "the_polar_phase's_r²SCAN+rVV10_polarisation_across_the_film_uC_per_cm2": 54.8, "its_PBEsol_optical_permittivity": 5.0}, "the_electrodes": {"crystal": "rock-salt ZrN", "face": "N-ended ZrN(111)", "r²SCAN+rVV10_bulk_a_b_c_A": [4.577, 4.577, 4.577], "principal_strains_to_fit_the_film_percent": [3.2, -6.9], "atomic_planes": 11, "atoms_in_its_first_plane": {"N": 6}}, "on_switching": {"about": "The downward state is the upward one inverted. Each polarity has its own lowest interfaces, so these include any change in their bonding or registry, which a real electrode may not follow. The effective screening length is ε₀ times the barrier's change over the displacement field's, and is negative where that bonding outweighs the imperfect screening.", "either_electrode": {"electron_barrier_with_the_polarisation_pointing_away_less_towards_it_eV": {"r²SCAN+rVV10": -1.52, "PBEsol": -1.43, "LDA": -1.41, "RPBE": -1.46, "TASK": -1.64, "the_methods_agree_in_sign": "yes", "PBEsol_on_a_finer_k-mesh": -1.45}, "r²SCAN+rVV10_effective_screening_length_A": -0.095}}, "polarised_upwards": {"outcome": "It stays polar, with 122% of the bulk's polarisation across its middle.", "between_the_outermost_cation_planes_A": 17.46, "barriers_at_the_bottom_and_top_eV": {"HSE06's edges on r²SCAN+rVV10's line-up": {"for_electrons": [2.9, 4.42], "for_holes": [3.31, 1.79]}, "r²SCAN+rVV10": {"for_electrons": [2.48, 4.0], "for_holes": [2.56, 1.04]}, "PBEsol": {"for_electrons": [2.23, 3.66], "for_holes": [2.23, 0.79]}, "LDA": {"for_electrons": [2.16, 3.57], "for_holes": [2.21, 0.8]}, "RPBE": {"for_electrons": [2.32, 3.78], "for_holes": [2.31, 0.85]}, "TASK": {"for_electrons": [2.94, 4.58], "for_holes": [2.97, 1.33]}, "PBEsol_on_a_finer_k-mesh": {"for_electrons": [2.22, 3.67], "for_holes": [2.23, 0.78]}}, "upward_field_in_the_film_MV_per_cm": {"r²SCAN+rVV10": 8.7, "PBEsol": 8.2, "LDA": 8.1, "RPBE": 8.4, "TASK": 9.4}, "r²SCAN+rVV10_in_the_middle": {"upward_polarisation_of_its_structure_at_no_field_uC_per_cm2": 67.1, "upward_displacement_field_uC_per_cm2": 70.9, "strain_across_the_film_percent": -0.5}, "r²SCAN+rVV10_cation_planes_from_the_bottom": {"height_A": [0.0, 2.59, 5.11, 7.62, 10.13, 12.63, 15.09, 17.46], "cations'_offset_above_their_layer's_anions_A": [null, 0.41, 0.34, 0.35, 0.35, 0.36, 0.37, null], "that_offset_in_the_bulk_A": [0.29, 0.29, 0.29, 0.29, 0.29, 0.29, 0.29, 0.29], "states_at_the_Fermi_level_per_eV_and_cation": [6.9e-05, 4e-06, 2.6e-07, 2.2e-07, 2.3e-06, 2.8e-05, 0.00043, 0.0066], "nearest_phase_of_each_pair_of_neighbouring_layers": ["polar upwards, but distorted", "polar upwards", "polar upwards", "polar upwards", "polar upwards", "polar upwards", "polar upwards, but distorted"], "cations'_mean_Bader_charge_e": [2.62, 2.65, 2.66, 2.66, 2.66, 2.66, 2.66, 2.58]}, "r²SCAN+rVV10_interfaces": {"bottom": {"outermost_cations_to_the_electrode's_first_plane_A": 3.9, "that_plane's_buckling_A": 0.09, "outermost_non-metals'_heights_beyond_those_cations_A": {"O": [1.18, 1.23, 1.24, 1.25]}, "contacts_from_the_film_to_the_electrode": [{"pair": "O–Zr", "per_nm2": 7.6, "shortest_and_mean_A": [2.13, 2.15]}, {"pair": "Hf–Zr", "per_nm2": 11.5, "shortest_and_mean_A": [3.27, 3.73]}], "the_film_is_reconstructed_here": "Its atoms under the outermost cations lie up to 1.3 Å from the bulk's sites.", "Bader_charge_of_the_electrode's_nearer_half_e_per_nm2": 3.15, "outermost_non-metals'_mean_Bader_charges_e": {"O": -1.31}, "search": "PET-MAD relaxed 192 structures, and DFT tried 4. In J/m² over the chosen one they had 0.00, 0.11, 0.19, 0.16 in r²SCAN+rVV10, roughly, and 0.00, 0.07, 0.13, 0.16 on PET-MAD."}, "top": {"outermost_cations_to_the_electrode's_first_plane_A": 1.98, "that_plane's_buckling_A": 0.23, "outermost_non-metals'_heights_beyond_those_cations_A": {"O": [-0.17, -0.17, 0.34, 0.34]}, "contacts_from_the_film_to_the_electrode": [{"pair": "O–Zr", "per_nm2": 3.8, "shortest_and_mean_A": [2.19, 2.19]}, {"pair": "Hf–N", "per_nm2": 19.1, "shortest_and_mean_A": [2.31, 2.61]}, {"pair": "Hf–Zr", "per_nm2": 22.9, "shortest_and_mean_A": [3.08, 3.52]}], "Bader_charge_of_the_electrode's_nearer_half_e_per_nm2": -3.24, "outermost_non-metals'_mean_Bader_charges_e": {"O": -1.27}, "search": "PET-MAD relaxed 192 structures, and DFT tried 4. In J/m² over the chosen one they had 0.03, 0.10, 0.00, 0.22 in r²SCAN+rVV10, roughly, and -0.06, -0.02, 0.00, 0.13 on PET-MAD."}}, "r²SCAN+rVV10_structure": {"formula": "O64Hf32N36Zr30", "cell_A": [[5.221, 0.0, 0.0], [0.0, 10.024, 0.0], [1.489, -0.71, 36.295]], "only_these_atoms_are_printed": "those from 0.7 Å inside the outermost cations' planes to 3.7 Å outside", "atoms_x_y_z_A": "Zr 2.38 8.68 -2.96; Zr 5.05 3.63 -2.94; O 1.13 4.01 -1.25; O 3.65 8.59 -1.24; O 1.14 8.37 -1.23; O 3.85 3.57 -1.18; O 0.93 1.28 -0.46; Hf 5.09 9.63 -0.18; Hf 2.44 2.60 -0.12; Hf 5.10 4.71 0.15; Hf 2.46 7.61 0.15; O 3.46 0.91 0.63; O 3.31 5.80 0.63; O 4.74 0.54 17.28; O 2.13 7.04 17.28; Hf 0.15 2.43 17.44; Hf 2.76 5.15 17.45; Hf 2.87 9.85 17.47; Hf 0.26 7.75 17.47; O 2.00 1.60 17.80; O 4.60 5.98 17.80; N 3.95 8.12 19.32; N 1.34 9.50 19.33; N 3.63 4.41 19.45; N 1.02 3.19 19.45; N 3.95 1.31 19.55; N 1.34 6.28 19.55; Zr 4.59 6.20 19.98; Zr 1.98 1.40 19.98; Zr 2.11 7.96 20.49; Zr 4.72 9.66 20.50; Zr 4.57 2.97 20.62; Zr 1.96 4.64 20.63"}}, "notes_on_the_results": {"doubts": ["In this stack, the bottom electrode's plane 2, counted from the film, rearranged, with atoms 0.8 Å (rms) from its crystal's sites."]}, "run_times": ["r²SCAN+rVV10 relaxation of the film's bulk crystal in VASP (12 atoms): 678 s on 32 vCPUs (AMD EPYC).", "r²SCAN+rVV10, PBEsol, LDA, RPBE, TASK band edges of the film's bulk crystal in VASP (12 atoms): 100 s on 32 vCPUs (AMD EPYC).", "HSE06 band edges of the film's bulk crystal in VASP (12 atoms): 1,671 s on 32 vCPUs (AMD EPYC).", "r²SCAN+rVV10 Berry phases and PBEsol optical permittivity of the film's bulk crystal in VASP (12 atoms): 1,045 s on 32 vCPUs (AMD EPYC).", "r²SCAN+rVV10 relaxation of an electrode's bulk crystal in VASP (8 atoms): 993 s on 16 vCPUs (AMD EPYC).", "search for an interface's structure with the learned potential PET-MAD, 2 runs (114 atoms): 433 to 572 s each on 32 vCPUs (Intel Xeon).", "first relaxation of a capacitor with the learned potential PET-MAD, 8 runs (138 to 162 atoms): 15 to 26 s each on 8 vCPUs (AMD EPYC, Intel Xeon).", "r²SCAN+rVV10 relaxation of a capacitor in VASP, with steps from PET-MAD, 8 runs (138 to 162 atoms): 2,168 to 8,815 s each on 32 vCPUs (AMD EPYC, Intel Xeon).", "r²SCAN+rVV10 single point of a capacitor in VASP, with Bader charges by critic2 (162 atoms): 1,252 s on 32 vCPUs (AMD EPYC).", "PBEsol, LDA, RPBE single points of a capacitor in VASP (162 atoms): 1,626 s on 32 vCPUs (AMD EPYC).", "PBEsol single point of a capacitor in VASP (162 atoms): 1,119 s on 32 vCPUs (AMD EPYC).", "r²SCAN+rVV10 single point of a capacitor with spin in VASP (162 atoms): 3,388 s on 32 vCPUs (AMD EPYC).", "TASK single point of a capacitor in VASP (162 atoms): 1,904 s on 32 vCPUs (AMD EPYC).", "r²SCAN+rVV10 band edges and Berry phase of a crystal that repeats the film's middle in VASP (12 atoms): 88 s on 32 vCPUs (AMD EPYC)."]}